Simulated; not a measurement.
{"formula": "Y5AgSn3", "space_group": "P6_3/mcm", "property": "relaxed structure and formation energy", "method": {"name": "r²SCAN", "program": "dft", "known_error": "On alloys and other crystals with few anions or none in our tests, it missed measured formation enthalpies by 0.05 eV per atom and volumes by 1.5% on average. Its competing phases and elements may have used any of our builds. Put on one zero, their energies agreed within 0.13 meV per atom in nine of ten, but about one magnetic run in fifty ended in another state."}, "notes": ["A learned potential took the relaxation's first steps, and DFT finished it. No distortion of lower symmetry was looked for, except any that an order of spins or orbitals brings, so the crystal may be unstable against one.", "The values with spin–orbit coupling rest on a further run, with no atom moved and the spins started along c. All the others leave it out.", "The hull is built from a list of measured and predicted phases of these elements, in the same method. Most of those were relaxed by a learned potential and then loosely by DFT, which in a few left the potential's cell as it was.", "In our tests the cohesive energies of 22 transition metals missed by 0.4 eV per atom on average, and a compound carries its elements' errors in proportion.", "The states at the Fermi level are averaged over about 0.1 eV.", "A label such as Y1 counts that element's sites, in the structure's order.", "The formation energy is relative to hcp Y (ferromagnetic in r²SCAN, unlike the real metal; the moments lower that metal by about 40 meV per Y atom), fcc Ag and grey Sn.", "Our list of phases has no other structure of this formula, so none was compared.", "r²SCAN puts grey tin, the reference for Sn, about 0.1 eV per atom too far below white tin, the metal (against the real difference in Mehl et al., arXiv:2010.07168). So a metal's formation energy can be about 0.1 eV too high for each Sn atom, as our fit to measured intermetallics also finds, with a wide scatter. That changes its energy above the hull only where elemental Sn is a competing phase."], "caution": "Some of these results are doubtful; see the notes after them.", "structure": {"cell": {"a": 9.177, "c": 6.637}, "sites": [["Y", "4d", "1/3", "2/3", 0], ["Y", "6g", 0.2717, 0, 0.25], ["Ag", "2b", 0, 0, 0], ["Sn", "6g", 0.6173, 0, 0.25]], "relaxed_in": "r²SCAN", "before_relaxation": {"source": "a guess, made by putting other elements into another crystal's structure, and relaxing or resizing it with learned potentials", "space_group": "P6_3/mcm", "cell": {"a": 9.153, "c": 6.653}, "sites": [["Y", "4d", "1/3", "2/3", 0], ["Y", "6g", 0.2688, 0, 0.25], ["Ag", "2b", 0, 0, 0], ["Sn", "6g", 0.6161, 0, 0.25]]}}, "values": {"formation_energy_eV_per_atom": -0.767, "energy_above_hull_meV_per_atom": 18, "cohesive_energy_eV_per_atom": 4.46, "band_gap_eV": 0.0, "states_at_fermi_level_per_eV_per_atom": 0.61, "unenhanced_sommerfeld_coefficient_mJ_per_K2_per_mol_of_atoms": 1.43, "density_g_per_cm3": 6.23, "volume_Å3_per_atom": 26.9, "magnetic_order": "ferromagnetic", "kind_of_order_is_decided_in_this_method": false, "net_moment_μB_per_formula_unit": 1.56, "formation_energy_with_spin_orbit_eV_per_atom": -0.768, "band_gap_with_spin_orbit_eV": 0.0, "states_at_fermi_level_with_spin_orbit_per_eV_per_atom": 0.61, "dimensions_of_bonding": 3, "is_polar": false, "nearest_neighbours_Å": {"Y–Ag": 2.99, "Y–Sn": 3.13}, "neighbours": {"Y1": "6 Sn at 3.31 Å and 8 Y (2 at 3.32 and 6 at 3.76 Å)", "Y2": "2 Ag at 2.99 Å, 5 Sn (2 at 3.13, 1 at 3.17 and 2 at 3.47 Å) and 4 Y at 3.76 Å", "Ag": "6 Y at 2.99 Å and 2 Ag at 3.32 Å", "Sn": "9 Y at 3.13 to 3.47 Å"}, "shortest_distances_of_other_pairs_Å": {"Ag–Sn": 3.88, "Sn–Sn": 3.96}, "lowest_mixture_of_other_formulas": [{"formula": "Y5Sn3", "space_group": "P6_3/mcm", "share_of_atoms": 0.762, "formation_energy_eV_per_atom": -0.866, "structure_is_from": "the Materials Project"}, {"formula": "YAgSn", "space_group": "P6_3mc", "share_of_atoms": 0.143, "formation_energy_eV_per_atom": -0.666, "structure_is_from": "the Materials Project"}, {"formula": "YAg2", "space_group": "I4/mmm", "share_of_atoms": 0.095, "formation_energy_eV_per_atom": -0.315, "structure_is_from": "the Materials Project"}], "energy_above_that_mixture_meV_per_atom": 18}, "notes_on_the_results": {"notes": ["The relaxed crystal is itself among the listed phases, one built by analogy with a form of Ce₅AgSn₃.", "The magnetic order is undecided, since the lowest states are too close to rank with confidence. DFT often gives a metal weak moments that the real one lacks, so this one's may not be real."]}, "run_times": {"relaxation_and_ground_state": ["The learned potential PET-MAD, first guess at the structure, which DFT may not use (18 atoms): 13 s on 4 vCPUs (AMD EPYC).", "r²SCAN single point, 2 runs (18 atoms): 15 s (96 k-points, light settings) and 38 s (36 k-points, spin-polarised) on 4 vCPUs (AMD EPYC).", "r²SCAN single point, 14 runs: from 13 s (18 atoms, 288 k-points) to 1.9 min (36 atoms, 48 k-points, spin-polarised, light settings) on 16 vCPUs, summing to 12 min.", "r²SCAN relaxation, 2 runs (18 atoms, 96 k-points): 12 s (4 steps) and 37 s (spin-polarised, 5 steps) on 16 vCPUs (AMD EPYC).", "r²SCAN single point with band energies (18 atoms, 288 k-points, bands at 68 k-points, spin-polarised): 92 s on 16 vCPUs (AMD EPYC).", "r²SCAN single point with density of states (18 atoms, 80 k-points, 640-point k-mesh for the density of states, spin-polarised): 32 s on 16 vCPUs (AMD EPYC).", "r²SCAN+SOC single point with density of states (18 atoms, 80 k-points, 640-point k-mesh for the density of states): 1.7 min on 16 vCPUs (AMD EPYC).", "Together these used 4.5 vCPU-hours."]}}